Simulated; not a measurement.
{"material": "amorphous Ta₈₄Sc₁₀Mg₆ oxide", "family": "amorphous high-κ oxides", "design": {"base": "Ta", "second": "Sc", "second_percent": 10, "third": "Mg", "third_percent": 6, "fourth": null, "fourth_percent": 0, "nitrogen": 0}, "nominal_atomic_percent": {"Mg": 1.81, "O": 69.79, "Sc": 3.02, "Ta": 25.38}, "method": "One cell of this glass, which learned potentials quenched from the melt and DFT then relaxed. One cell's values scatter about the glass's. Springs kept the hot anions from pairing. So fast a quench leaves more disorder than a real glass has, and the composition may really crystallise or unmix. VASP then calculated the cells in r²SCAN+rVV10 at one k-point, without spin. A cell counts as relaxed if no force is over 0.15 eV/Å. A learned potential proposes how the ions follow a strain or a field, and directions in which it slides are pinned. That can leave one cell's modulus a fifth too high. The moduli are Voigt's averages, an upper bound. Neighbours are counted within 1.32 times the cation's usual distance to its three nearest anions, and their means are over the cations. The mean bond length averages each kind of bond's median. The formation energy is from the elements' crystals and molecules, whose runs had their own cutoff and k-meshes, with no correction. The electrons' responses are plain r²SCAN's. The spectrum is of independent electrons on a finer mesh, with the empty bands raised by HSE06's shift. Tauc's line is fitted where α is 30,000 to 200,000 per cm, and no gap is given where it ends well below the cells' lowest transitions. The index is at 633 nm, from ε∞ in a finite field, with that spectrum's dispersion.", "check_against_measurements": {"summary": "Against measurements on dense films and bulk glasses of oxides and oxynitrides, this method's mean error, and its root-mean-square error in a change, were: density 1% low and 5% (45 cases); Young's modulus 18% low and 21% (29 cases); index 1% high and 3% (34 cases); dielectric constant κ 3% low and 37% (76 cases); Tauc gap 13% low and 23% (31 cases, and 1 with no value). Over amorphous materials of all sorts, they were 1% high and 2% for 50 bond lengths, and 1% high and 13% for 53 coordination numbers. No formation energy or thermal conductivity was compared.", "properties": {"density": {"bar": "met", "least_change_taken_as_resolved": "12%"}, "Young's modulus": {"bar": "missed, with an error in a change of 21% (23% among films), against a bar of 11% and 64% for predicting no change", "least_change_taken_as_resolved": "26%"}, "refractive index": {"bar": "missed, with an error in a change of 4.1% among films, against a bar of 3.5% and 19% for predicting no change", "least_change_taken_as_resolved": "7%"}, "dielectric constant κ": {"bar": "missed, with an error in a change of 37% (45% among films), against a bar of 15% and 90% for predicting no change", "least_change_taken_as_resolved": "57%"}, "Tauc gap": {"bar": "missed, with an error in a change of 23%, against a bar of 9% and 39% for predicting no change", "least_change_taken_as_resolved": "26%"}, "mean bond length": {"bar": "missed, with an error in a change of 2.7% among films, against a bar of 2% and 22% for predicting no change", "least_change_taken_as_resolved": "4%"}, "mean coordination number": {"bar": "missed, with an error in a change of 13% (15% among films), against a bar of 10% and 69% for predicting no change", "least_change_taken_as_resolved": "17%"}}}, "atoms_in_the_cell": {"Mg": 2, "O": 69, "Sc": 3, "Ta": 25}, "density_g_per_cm3": 7.234, "youngs_modulus_gpa": 96.494, "mean_coordination": 5.633, "mean_bond_length_angstrom": 1.992, "formation_energy_ev_per_atom": -3.076, "bulk_modulus_gpa": 70.551, "shear_modulus_gpa": 37.928, "failures": [], "structure_from_the_learned_potential": {"cubic_cell_side_angstrom": 11.125, "positions_angstrom": {"Mg": [[5.913, 2.856, 2.487], [10.53, 8.736, 1.33]], "O": [[9.733, 4.793, 7.679], [2.254, 0.025, 8.804], [2.329, 0.898, 0.124], [8.752, 8.386, 0.372], [1.341, 7.907, 1.399], [6.921, 10.155, 1.76], [9.269, 4.563, 4.991], [6.724, 3.286, 0.625], [6.287, 3.499, 4.331], [5.996, 0.898, 5.728], [0.878, 9.613, 5.88], [0.502, 1.247, 6.548], [3.42, 9.431, 11.014], [5.112, 0.996, 10.675], [7.306, 0.572, 8.429], [5.325, 7.898, 2.563], [4.743, 9.938, 4.306], [6.406, 7.666, 5.151], [8.743, 9.69, 6.126], [10.951, 0.031, 4.242], [1.343, 2.372, 3.594], [10.747, 1.043, 9.702], [8.367, 1.167, 0.028], [6.413, 8.588, 10.537], [0.625, 6.113, 7.682], [9.842, 7.358, 9.172], [8.018, 4.969, 2.693], [3.997, 4.54, 10.251], [6.807, 5.786, 9.354], [11.118, 5.541, 4.008], [9.749, 10.474, 1.907], [0.895, 3.859, 5.997], [4.83, 7.265, 8.623], [2.342, 3.305, 1.191], [0.137, 8.685, 3.406], [7.789, 6.136, 6.985], [4.679, 10.3, 8.74], [1.884, 11.041, 2.541], [7.663, 3.048, 6.702], [6.037, 3.487, 8.915], [3.502, 6.747, 0.284], [10.982, 1.708, 1.071], [7.068, 6.474, 0.673], [7.885, 1.668, 3.005], [1.32, 6.7, 5.503], [11.103, 3.827, 9.9], [0.523, 9.364, 10.652], [6.383, 9.475, 6.912], [2.623, 8.302, 3.768], [9.46, 3.622, 0.991], [3.682, 8.083, 6.192], [1.04, 6.305, 10.375], [5.724, 4.856, 7.023], [7.674, 8.234, 8.388], [9.383, 7.154, 5.286], [2.596, 0.358, 5.046], [10.557, 10.118, 7.912], [8.059, 7.685, 2.955], [4.811, 4.455, 2.002], [2.296, 5.708, 2.418], [2.158, 8.079, 8.756], [8.879, 0.99, 5.855], [8.495, 3.167, 9.457], [4.253, 6.034, 4.511], [3.315, 5.505, 7.631], [10.396, 6.732, 2.173], [9.077, 5.571, 10.544], [4.672, 1.407, 2.997], [3.55, 2.669, 5.535]], "Sc": [[4.851, 4.307, 5.329], [6.731, 1.949, 9.984], [8.107, 2.863, 4.757]], "Ta": [[4.979, 5.221, 8.795], [2.428, 7.082, 7.178], [4.568, 7.843, 4.426], [5.778, 8.831, 8.758], [7.83, 7.865, 6.343], [7.695, 4.368, 7.909], [7.378, 0.051, 6.703], [9.238, 6.181, 3.562], [8.282, 0.336, 1.726], [2.174, 7.893, 10.842], [10.895, 5.327, 6.015], [6.888, 8.222, 1.615], [10.779, 5.682, 9.325], [1.177, 6.941, 3.208], [3.406, 4.861, 0.999], [3.634, 11.099, 10.219], [8.159, 7.304, 10.089], [7.919, 4.672, 0.825], [0.527, 10.622, 9.282], [1.549, 1.633, 1.7], [4.471, 0.59, 4.59], [1.714, 2.195, 5.371], [1.372, 9.94, 4.036], [10.509, 10.874, 6.05], [9.954, 2.534, 10.6]]}}, "structure_relaxed_by_dft": {"cubic_cell_side_angstrom": 11.008, "positions_angstrom": {"Mg": [[5.801, 2.916, 2.482], [10.443, 8.734, 1.379]], "O": [[9.645, 4.659, 7.608], [2.312, 10.983, 8.542], [1.977, 0.692, 10.899], [8.718, 8.43, 0.364], [1.316, 7.817, 1.388], [6.815, 10.132, 1.766], [9.02, 4.501, 4.957], [6.556, 3.22, 0.621], [6.067, 3.464, 4.376], [6.085, 0.937, 5.601], [0.844, 9.351, 5.795], [0.557, 1.158, 6.765], [3.461, 9.329, 10.846], [4.916, 1.121, 10.657], [7.281, 0.525, 8.431], [5.219, 7.833, 2.494], [4.753, 9.853, 4.256], [6.36, 7.531, 5.081], [8.734, 9.573, 6.124], [0.252, 0.379, 4.437], [1.475, 2.365, 3.429], [10.527, 1.101, 9.567], [8.262, 1.163, 0.065], [6.363, 8.571, 10.444], [0.657, 5.952, 7.523], [9.825, 7.309, 9.012], [7.769, 4.952, 2.576], [3.837, 4.532, 10.045], [6.775, 5.67, 9.336], [10.885, 5.353, 3.888], [9.673, 10.438, 2.087], [0.791, 3.641, 5.821], [4.828, 7.205, 8.521], [2.409, 3.132, 0.975], [0.138, 8.675, 3.386], [7.754, 6.089, 6.987], [4.731, 10.34, 8.605], [1.934, 10.847, 2.426], [7.609, 2.84, 6.789], [5.893, 3.427, 8.821], [3.518, 6.719, 0.31], [10.816, 1.72, 1.132], [7.039, 6.488, 0.639], [7.723, 1.717, 3.026], [1.265, 6.555, 5.325], [0.002, 3.778, 9.837], [0.558, 9.285, 10.557], [6.354, 9.401, 6.788], [2.618, 8.167, 3.68], [9.303, 3.643, 1.077], [3.645, 8.079, 6.11], [1.108, 6.185, 10.272], [5.743, 4.788, 6.922], [7.63, 8.212, 8.314], [9.286, 7.07, 5.202], [2.662, 0.171, 5.054], [10.527, 9.993, 7.952], [7.934, 7.656, 2.927], [4.724, 4.495, 1.942], [2.129, 5.548, 2.335], [2.149, 7.941, 8.629], [8.907, 0.932, 5.77], [8.304, 3.296, 9.557], [4.157, 5.97, 4.467], [3.338, 5.449, 7.364], [10.233, 6.709, 2.162], [9.084, 5.595, 10.466], [4.576, 1.412, 2.91], [3.445, 2.443, 5.464]], "Sc": [[4.609, 4.251, 5.366], [6.596, 1.921, 9.924], [7.88, 2.788, 4.8]], "Ta": [[4.917, 5.181, 8.665], [2.374, 7.025, 7.003], [4.552, 7.777, 4.358], [5.751, 8.801, 8.653], [7.781, 7.786, 6.272], [7.615, 4.308, 7.854], [7.39, 0.086, 6.675], [9.017, 6.074, 3.498], [8.2, 0.393, 1.786], [2.154, 7.83, 10.713], [10.757, 5.148, 5.891], [6.78, 8.206, 1.57], [10.716, 5.601, 9.202], [1.063, 6.813, 3.16], [3.313, 4.834, 0.928], [3.587, 11.004, 10.05], [8.166, 7.306, 9.994], [7.758, 4.628, 0.668], [0.625, 10.651, 9.286], [1.551, 1.585, 1.635], [4.491, 0.659, 4.547], [1.566, 1.89, 5.251], [1.519, 9.789, 3.969], [10.501, 10.674, 6.13], [9.831, 2.537, 10.581]]}}, "run_times": ["melt and quench on the learned potential PET-MAD-S 1.6 (with VASP's single points, to correct its pressure), 6 runs (97 to 99 atoms): 4,675 to 6,058 s each on 4 vCPUs (Intel Xeon).", "r²SCAN+rVV10 relaxation in VASP, 6 runs (97 to 99 atoms): 393 to 3,714 s each on 16 vCPUs (AMD EPYC, Intel Xeon).", "r²SCAN response to a field in VASP, 4 runs (97 to 99 atoms): 1,212 to 2,740 s each on 16 vCPUs (AMD EPYC, Intel Xeon).", "r²SCAN+rVV10 force constants in VASP, 4 runs (97 to 99 atoms): 459 to 1,140 s each on 16 vCPUs (AMD EPYC).", "r²SCAN+rVV10 elastic constants in VASP, 6 runs (97 to 99 atoms): 741 to 1,025 s each on 16 vCPUs (AMD EPYC).", "HSE06 levels in VASP, 4 runs (97 to 99 atoms): 146 to 373 s each on 16 vCPUs (AMD EPYC, Intel Xeon).", "r²SCAN optical spectrum in VASP, 4 runs (97 to 99 atoms): 588 to 703 s each on 16 vCPUs (AMD EPYC, Intel Xeon).", "r²SCAN response to a field in VASP (again, by damped steps, as the Born charges had missed their sum rule) (97 atoms): 2,419 s on 16 vCPUs (AMD EPYC)."]}